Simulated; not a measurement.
{"formula": "Ca2LaZn3", "space_group": "Cmmm", "property": "optical response and colour of a metal", "method": {"name": "r²SCAN", "program": "dft", "known_error": "In our tests on 21 metals, its reflectance near 633 nm missed the measured one by 4 percentage points in the median, but by 19 to 28 in copper, TiN and AuAl₂, and in an earlier test by 38 in VN."}, "notes": ["The spectrum is that of independent particles, without local fields or spin–orbit coupling. The free electrons' damping isn't calculated, but taken as 0.1 eV. The transitions between bands are smeared by 0.1 eV, and their lifetimes, which would smooth peaks and dips, are left out.", "A reflectance is a flat surface's at normal incidence, and the colour is that of its mirror reflection in daylight. They and ε are means over polarisations. The film is free-standing and has that mean ε, and the sunlight is AM1.5G. The sphere is far smaller than the wavelength, and a value for a range is a mean over photon energy. The dip is the lowest clear local minimum from 390 to 750 nm, and its place is only rough.", "r²SCAN misplaces the f levels of La, so the transitions from or to them are unreliable.", "The lowest plasmon is taken as the first energy at which ε₁ rises through zero with an ε₂ under 2, or under 5 if that zero is sharp. The strongest peak of energy loss can lie far higher. Over 8 eV ε₁ often grazes zero, so the plasmon can be many eV wide, and another zero could have counted. Its energy hasn't been tested against measurement."], "values": {"unscreened_plasma_energy_of_free_electrons_eV": 3.31, "least_unscreened_plasma_energy_over_polarisations_eV": 2.92, "polarisation_of_plasmon_and_onset": "along b", "lowest_plasmon_eV": 11.55, "interband_onset_eV": null, "reflectance_percent": {"450 nm": 56, "550 nm": 61, "633 nm": 60, "650 nm": 60}, "permittivity_at_633_nm": {"ε1": -6.8, "ε2": 15}, "dip_in_reflectance": {"wavelength_nm": 600, "reflectance_percent": 60}, "interband_ε2": {"0.5 eV": 79, "0.75 eV": 46, "1 eV": 30, "1.25 eV": 21, "1.5 eV": 17, "2 eV": 15, "3 eV": 6.2, "5 eV": 4.0}, "plasmonic_quality_−ε1/ε2_at_633_nm": 0.45, "colour_CIELAB": {"L*": 83, "a*": -4, "b*": 4, "C*": 6}, "sunlight_absorbed_by_an_opaque_piece_percent": 36, "daylight_through_a_10_nm_film_percent": 31, "width_of_hyperbolic_range_eV": 0.0, "absorption_of_a_small_sphere_in_water_um2_per_um3": {"400 to 700 nm": 28, "700 to 1350 nm": 6.2}, "mean_interband_ε2_from_800_to_2500_nm": 35}, "structure": {"cell": {"a": 5.243, "b": 15.737, "c": 7.326}, "sites": [["Ca", "2a", 0, 0, 0], ["Ca", "2d", 0, 0, 0.5], ["Ca", "4i", 0, 0.3319, 0], ["La", "4j", 0, 0.3358, 0.5], ["Zn", "4l", 0, 0.5, 0.2517], ["Zn", "8n", 0, 0.1652, 0.2491]], "relaxed_in": "r²SCAN", "starting_structure": "a calculated one from the Alexandria database"}, "ground_state": {"method": "r²SCAN", "program": "dft", "energy_above_hull_meV_per_atom": 27, "magnetic_order": "none"}, "notes_on_the_results": {"notes": ["The free electrons' plasma energy is 3.31 eV (3.4 along a, 3.5 along b and 2.9 along c). The plasmon is given for light polarised along b, where the crystal conducts best. With the transitions between bands, the lowest plasmon lies at 11.55 eV, where that polarisation's ε₁ rises through zero and ε₂, with the free electrons' part, is 0.28.", "Up to 8 eV, the mean ε₂ of the transitions between bands has a local peak of 8.1 at 4.0 eV. For light polarised along b, the ε₂ of the transitions between bands is already over 1 at 0.3 eV, the lowest energy that is looked at, so no onset is given. A clear window, in which it stays under 1 just above the plasmon, is looked for only where the plasmon lies under 5 eV.", "Between 0.5 and 5 eV, a small sphere of it in water absorbs with its most prominent peak at 3.29 eV, where its cross-section for each volume is 58 μm² per μm³ and ε is −2.4 + 5.2i for the polarisation that absorbs most. By 5 eV that cross-section has risen further, to 120. The sphere's plasmon needs ε₁ near −3.5 and a small ε₂.", "From 3.46 eV to 3.80 eV, ε₁ is negative for one polarisation and positive for another. But to count as hyperbolic it has to be larger in size than ε₂ in both, and no such range is 0.05 eV wide. Within that stretch it comes nearest at 3.67 eV, where ε is −0.34 + 6.2i along a, −0.57 + 6.0i along b and 0.71 + 7.6i along c."]}, "run_times": {"this_property": ["r²SCAN single point with independent-particle optics (12 atoms, 192 k-points, 96-point k-mesh for the optics, 196 bands, k·p interpolation between the k-points): 2.5 min on 4 vCPUs (Intel Xeon)."]}}